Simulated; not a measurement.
{"formula": "ZrTiO4", "space_group": "P2/c", "property": "point defect", "of": {"defect": "F on O's site", "site": ["O", "4g", 0.239, 0.0776, 0.5915]}, "method": {"name": "r²SCAN supercell at one k-point, searched from several starting structures in PBEsol, corrected for its size, and set against HSE06's band edges", "program": "VASP 6.6.1, with our DFT code for the band edges and the permittivity, and pydefect 0.10.1 for the correction"}, "notes": ["Charges from +1 to −1 were calculated, in a supercell of 96 atoms whose images lie 10.4 Å apart. There, at one mean-value k-point, away from Γ, VASP relaxed eleven defect structures with PBEsol, and then, with r²SCAN, the best at each charge that the defect held. A relaxation stops, often at its first step in the second functional, once it is predicted to gain under 4 meV more in the first or 8 meV in the second, and that gain is counted. One that runs out of steps may have up to 50 meV left. The size correction (after Kumagai and Oba) uses a static permittivity of 20 to 43 by axis. Of two sites it is on the one that is lowest at a charge of +1, by 0.26 eV in PBEsol. Its other charges were started only there, and on another site its levels may differ.", "Only the nearest neighbours are listed, so longer bonds may be left out. In such a compound of Ti, HSE06's gap may be too wide as well as too narrow, and the levels' depths err with it. The edges' error also passes into the formation energies of charged states, and of those with a shallow or localised carrier.", "The remaining notes are on the crystal's structure and ground state.", "In a wide-gap oxide of Ti, V, Nb, Ta, Mo or W, the gap in r²SCAN is typically 0 to 15% below the measured edge of absorption, by our tests."], "caution": "Some of these results are doubtful; see the notes after them.", "structure": {"cell": {"a": 4.901, "b": 5.186, "c": 5.047, "beta": 97.34}, "sites": [["Zr", "2e", 0, 0.237, 0.25], ["Ti", "2f", 0.5, 0.6948, 0.25], ["O", "4g", 0.239, 0.0776, 0.5915], ["O", "4g", 0.2558, 0.4355, 0.9941]], "relaxed_in": "r²SCAN", "starting_structure": "a calculated one from the Alexandria database"}, "values": {"host_band_gap_eV": 4.74, "stable_charges": [1, 0], "further_charges_may_be_stable": true, "transition_levels": [{"charges": "+1/0", "above_valence_band_eV": 3.9, "below_conduction_band_eV": 0.84, "kind": "electron localised at the defect"}], "formation_energy_with_fermi_level_at_valence_band_top_eV": {"+1": -3.58, "0": 0.32}, "formation_energy_with_fermi_level_in_mid_gap_eV": -1.21, "growth_for_these_energies": {"favours_the_defect": "most", "chemical_potentials_from_elements_at_0_K_eV": {"F": -4.16, "O": -3.81}, "in_equilibrium_with": ["solid TiO₂ from the Materials Project", "solid Ti₃O₅F (structure by analogy)"]}, "unpaired_electrons": {"+1": 0, "0": 1}, "capture_of_a_carrier": {"charge_before": 0, "captures": "hole", "zero_phonon_line_eV": 3.9, "relaxation_energy_eV": 0.81, "mean_phonon_energy_meV": 75, "huang_rhys_factor": 10.8, "classical_barrier_to_nonradiative_capture_eV": 2.94, "emission_peak_if_radiative_eV": 3.09, "emission_width_at_300_K_eV": 0.62}}, "ground_state": {"method": "r²SCAN", "program": "our DFT code", "energy_above_hull_meV_per_atom": 5, "magnetic_order": "none"}, "notes_on_the_results": {"notes": ["Aligned by the mean electrostatic potential, HSE06's valence-band top lies 0.70 eV below r²SCAN's, and its conduction-band bottom 0.58 eV above r²SCAN's, whose gap is 3.46 eV with the supercell's settings. Unless it is said below, a deep level stays put while those edges move, so its depth changes by that edge's shift.", "At the level (+1/0) the electron is localised on a single Ti (one with 1 F and 5 O neighbours). Its energy is taken from the orbital that it fills, in the distorted cell with that orbital empty, since r²SCAN would spread it out, and moves with the conduction-band bottom from r²SCAN to HSE06. It isn't known whether the defect can turn negative, since no starting structure put a second electron into the first one's distortion.", "At a charge of +1, it has 1 Ti at 2.02 Å and 2 Zr at 2.24 to 2.33 Å, where O had 1 Ti at 1.85 Å and 2 Zr at 2.12 to 2.22 Å. At a charge of 0 the defect has the localised electron. 85% of its orbital is on one Ti. The Ti's 5 bonds to O, of 1.82 to 2.11 Å, lengthen by between 0.03 and 0.13 Å, and its bond to F, of 2.02 Å, shortens by 0.01 Å.", "These energies put the crystal 5 meV per atom above its competing phases of other formulas, which is within the functional's error, so it is taken as level with them, which narrows the chemical potentials' range or fixes them.", "At a charge of 0 the defect can capture a hole from the valence-band top, which frees 3.90 eV. The atoms then move, by 1.6 amu^½ Å in mass-weighted distance, and give 0.81 eV to phonons, so the emission peaks at 3.09 eV. Of that relaxation, 0.26 eV is the correction for the cell's size, mostly for the ions' polarisation beyond it. The motion and its forces are only those within the cell. By the forces that set off that motion, the phonons' mean energy is 75 meV, and so the Huang–Rhys factor is 11. That makes the band 0.58 eV wide at half its height in the cold, and 0.62 eV at 300 K. The two states' parabolas cross 2.9 eV up, which is the classical barrier to capture without light. Any error in HSE06's gap passes into these energies. Stiff modes rule the phonons' mean energy, so the Huang–Rhys factor is a lower bound. The hole is taken from its band's edge, though by this method it first traps itself in this crystal, by 0.42 eV, which would lower the zero-phonon line by as much. In our tests in GaN, this method's emission peaks were 0.15 to 0.9 eV too low.", "At a charge of −1 the extra electrons spread widely from each of the search's usual starting structures that settled in PBEsol, whose conduction band lies too low. So four distorted starting structures were relaxed again at a k-point where that band lies 0.11 eV higher. None gave a settled structure with those electrons localised in the gap. A DX centre isn't ruled out.", "By this method an electron also traps itself in the perfect crystal, by 0.45 eV, so no more than the rest of its depth binds it to the defect.", "F₂ and O₂ are taken as no richer than at 1000 K and 1 bar, and all else is at 0 K. With the Fermi level less than 3.58 eV above the valence-band top its energy is below zero, so it would form until it had pushed the Fermi level back."], "on_the_method": {"known_error": "Twenty donors' levels were 0.15 eV from measured ones on average, but the seven deeper than 0.1 eV were 0.4 off and the worst 1.4; formation energies were 0.5 eV off for Schottky and Frenkel pairs, nearly all in halides, and a like calculation of neutral oxygen vacancies was 0.8 eV off."}}, "run_times": {"this_property": ["Our DFT code, r²SCAN single point (12 atoms, 90 k-points): 8 s on 4 vCPUs (AMD EPYC).", "Our DFT code, HSE06 single point with band energies (12 atoms, 40 k-points, bands at 6 k-points): 50 s on 16 vCPUs (AMD EPYC).", "Our DFT code, r²SCAN single point with band energies (12 atoms, 160 k-points, bands at 4 k-points): 12 s on 4 vCPUs (AMD EPYC).", "Our DFT code, r²SCAN DFPT Γ-point phonons, permittivity and Born charges with their ground state (12 atoms, 90 k-points, further k-points of its own for the field's response): 20 s on 16 vCPUs (AMD EPYC).", "pydefect, finite-size charge corrections, 17 runs: 3 to 5 s each on 4 vCPUs (AMD EPYC), summing to 60 s.", "Its runs, timed or not, include those on the perfect crystal, and any on an element, but not those behind its hull of competing phases."]}}